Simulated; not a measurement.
{"material": "amorphous Si₀.₉Zr₀.₁O₁.₂₂N₀.₅₂ on GaN", "family": "amorphous insulators on GaN and silicon carbide", "design": {"channel": "GaN", "host": "Si", "guest": "Zr", "share": 0.1, "nitrogen": 0.3}, "what": "one periodic stack of amorphous Si₀.₉Zr₀.₁O₁.₂₂N₀.₅₂ and GaN(0001), with two interfaces", "formula": "Ga120Zr5H18N146O62Si41", "method": "Quenched from the melt with the learned potential PET-MAD, and partly relaxed in r²SCAN with the channel's inner planes held. The barriers use this stack's line-up, HSE06 edges for the channel, and dielectric-dependent PBE0 edges for the vibrating glass. The channel is two mirrored halves, whose backs are capped with hydrogen and face each other across a gap.", "check_against_measurements": {"summary": "Barriers for holes were compared with 18 photoemission values from three groups, mostly of simple oxides on GaN. A change of insulator within one group's values was 0.63 eV off, against 1.03 eV for predicting no change, but among the metal oxides alone it was hardly better than predicting no change. Barriers for electrons failed the same check (1.6 eV off, no better than no change), and oxynitrides, the interface's own dipole and the other properties are unchecked.", "properties": {"barrier for holes": {"bar": "missed, with an error in a change of 0.63 eV, where 0.5 was allowed and predicting no change gives 1.03", "least_change_taken_as_resolved": "0.65 eV"}}, "failed": {"barrier for electrons": "an error in a change of 1.63 eV, against a bar of 0.50 and 1.60 for predicting no change"}}, "known_limit": "Against 12 measured cases on GaN and SiC, ten of this method's conduction edges were within about 0.8 eV, as often high as low. MgO's was about 3 eV too low, and that of an oxide of Al and Ti 1.5 eV too high. So a change in the barrier for electrons between insulators was no better than predicting none.", "caveats": ["By our own rule, a cell is partly crystallised if its cations' strongest Bragg peak is over half a perfect crystal's. Glassy ones have 0.15 to 0.4 of it, and some lie between.", "The hybrid's gaps of these glasses can miss those of real films by about 2 eV either way. Silica's is 9.9 eV against a measured 8.9 (Afanas'ev and Stesmans, 2000), and MgO's barriers on GaN are 2.3 eV for holes and 0.1 for electrons, against a measured 1.2 and 2.8 (Supardan and colleagues, 2019)."], "against_photoemission": "This very pair wasn't compared. In the check's SiO₂ on GaN, the barrier for holes is within 0.1 eV of the median of 2 series of measurements (whose values span 1.2 eV). Nitrogen moves the valence edge, and this design may miss by another amount.", "quench_ps": 13.8, "partly_crystallised": false, "strongest_bragg_peak_of_the_cations": 0.195, "barriers_ev": {"electrons": 3.287, "holes": 0.252}, "r2scan_gap_at_one_k_point_ev": 0.933, "largest_force_left_ev_angstrom": 0.044, "structure_from_learned_potential": {"lattice_angstrom": [[9.567, 5.524, 0.0], [-9.567, 5.524, 0.0], [0.0, 0.0, 46.782]], "sites_fractional": [["Ga", 0.9789, 0.4773, 0.6023], ["Ga", 0.1554, 0.8306, 0.5983], ["Ga", 0.0, 0.0131, 0.5984], ["Ga", 0.1713, 0.3486, 0.6035], ["Ga", 0.3337, 0.6651, 0.5995], ["Ga", 0.3358, 0.1659, 0.5994], ["Ga", 0.5012, 0.4965, 0.6032], ["Ga", 0.6622, 0.847, 0.5989], ["Ga", 0.4852, 0.9935, 0.5963], ["Ga", 0.6736, 0.3272, 0.5999], ["Ga", 0.8264, 0.6691, 0.5923], ["Ga", 0.8246, 0.1754, 0.6004], ["N", 0.1538, 0.6576, 0.59], ["N", 0.3192, 0.9931, 0.5841], ["N", 0.1726, 0.1787, 0.5878], ["N", 0.3385, 0.4999, 0.5866], ["N", 0.4913, 0.8314, 0.5834], ["N", 0.5069, 0.3341, 0.5867], ["N", 0.6607, 0.6731, 0.5881], ["N", 0.8326, 0.0101, 0.5862], ["N", 0.6528, 0.1558, 0.5842], ["N", 0.8307, 0.5043, 0.5857], ["N", 0.9931, 0.8378, 0.5857], ["N", 0.0027, 0.3312, 0.5859], ["Ga", 0.1651, 0.6646, 0.5454], ["Ga", 0.3322, 0.0, 0.5431], ["Ga", 0.1688, 0.1704, 0.5451], ["Ga", 0.3336, 0.4988, 0.545], ["Ga", 0.4986, 0.8329, 0.543], ["Ga", 0.5013, 0.3338, 0.5449], ["Ga", 0.6626, 0.6667, 0.5441], ["Ga", 0.8332, 0.002, 0.5443], ["Ga", 0.6652, 0.1651, 0.5433], ["Ga", 0.8334, 0.4987, 0.5433], ["Ga", 0.0009, 0.8355, 0.5431], ["Ga", 0.0016, 0.3328, 0.5445], ["N", 0.0, 0.5, 0.5306], ["N", 0.1667, 0.8333, 0.5306], ["N", 0.0, 0.0, 0.5306], ["N", 0.1667, 0.3333, 0.5306], ["N", 0.3333, 0.6667, 0.5306], ["N", 0.3333, 0.1667, 0.5306], ["N", 0.5, 0.5, 0.5306], ["N", 0.6667, 0.8333, 0.5306], ["N", 0.5, 0.0, 0.5306], ["N", 0.6667, 0.3333, 0.5306], ["N", 0.8333, 0.6667, 0.5306], ["N", 0.8333, 0.1667, 0.5306], ["Ga", 0.0, 0.5, 0.4887], ["Ga", 0.1667, 0.8333, 0.4887], ["Ga", 0.0, 0.0, 0.4887], ["Ga", 0.1667, 0.3333, 0.4887], ["Ga", 0.3333, 0.6667, 0.4887], ["Ga", 0.3333, 0.1667, 0.4887], ["Ga", 0.5, 0.5, 0.4887], ["Ga", 0.6667, 0.8333, 0.4887], ["Ga", 0.5, 0.0, 0.4887], ["Ga", 0.6667, 0.3333, 0.4887], ["Ga", 0.8333, 0.6667, 0.4887], ["Ga", 0.8333, 0.1667, 0.4887], ["N", 0.1667, 0.6667, 0.475], ["N", 0.3333, 1.0, 0.475], ["N", 0.1667, 0.1667, 0.475], ["N", 0.3333, 0.5, 0.475], ["N", 0.5, 0.8333, 0.475], ["N", 0.5, 0.3333, 0.475], ["N", 0.6667, 0.6667, 0.475], ["N", 0.8333, 1.0, 0.475], ["N", 0.6667, 0.1667, 0.475], ["N", 0.8333, 0.5, 0.475], ["N", 0.0, 0.8333, 0.475], ["N", 1.0, 0.3333, 0.475], ["Ga", 0.1667, 0.6667, 0.4332], ["Ga", 0.3333, 1.0, 0.4332], ["Ga", 0.1667, 0.1667, 0.4332], ["Ga", 0.3333, 0.5, 0.4332], ["Ga", 0.5, 0.8333, 0.4332], ["Ga", 0.5, 0.3333, 0.4332], ["Ga", 0.6667, 0.6667, 0.4332], ["Ga", 0.8333, 1.0, 0.4332], ["Ga", 0.6667, 0.1667, 0.4332], ["Ga", 0.8333, 0.5, 0.4332], ["Ga", 0.0, 0.8333, 0.4332], ["Ga", 1.0, 0.3333, 0.4332], ["N", 0.0, 0.5, 0.4195], ["N", 0.1667, 0.8333, 0.4195], ["N", 0.0, 0.0, 0.4195], ["N", 0.1667, 0.3333, 0.4195], ["N", 0.3333, 0.6667, 0.4195], ["N", 0.3333, 0.1667, 0.4195], ["N", 0.5, 0.5, 0.4195], ["N", 0.6667, 0.8333, 0.4195], ["N", 0.5, 0.0, 0.4195], ["N", 0.6667, 0.3333, 0.4195], ["N", 0.8333, 0.6667, 0.4195], ["N", 0.8333, 0.1667, 0.4195], ["Ga", 0.0, 0.5, 0.3777], ["Ga", 0.1667, 0.8333, 0.3777], ["Ga", 0.0, 0.0, 0.3777], ["Ga", 0.1667, 0.3333, 0.3777], ["Ga", 0.3333, 0.6667, 0.3777], ["Ga", 0.3333, 0.1667, 0.3777], ["Ga", 0.5, 0.5, 0.3777], ["Ga", 0.6667, 0.8333, 0.3777], ["Ga", 0.5, 0.0, 0.3777], ["Ga", 0.6667, 0.3333, 0.3777], ["Ga", 0.8333, 0.6667, 0.3777], ["Ga", 0.8333, 0.1667, 0.3777], ["N", 0.1667, 0.6667, 0.364], ["N", 0.3333, 1.0, 0.364], ["N", 0.1667, 0.1667, 0.364], ["N", 0.3333, 0.5, 0.364], ["N", 0.5, 0.8333, 0.364], ["N", 0.5, 0.3333, 0.364], ["N", 0.6667, 0.6667, 0.364], ["N", 0.8333, 1.0, 0.364], ["N", 0.6667, 0.1667, 0.364], ["N", 0.8333, 0.5, 0.364], ["N", 0.0, 0.8333, 0.364], ["N", 1.0, 0.3333, 0.364], ["H", 0.3333, 1.0, 0.3422], ["H", 0.1667, 0.1667, 0.3422], ["H", 0.3333, 0.5, 0.3422], ["H", 0.5, 0.8333, 0.3422], ["H", 0.6667, 0.6667, 0.3422], ["H", 0.6667, 0.1667, 0.3422], ["H", 0.8333, 0.5, 0.3422], ["H", 0.0, 0.8333, 0.3422], ["H", 1.0, 0.3333, 0.3422], ["Ga", 0.0074, 0.4961, 0.0003], ["Ga", 0.1745, 0.8359, 0.0006], ["Ga", 0.9979, 0.9905, 0.996], ["Ga", 0.1726, 0.3226, 0.9989], ["Ga", 0.3403, 0.6675, 0.0062], ["Ga", 0.3345, 0.1581, 0.0035], ["Ga", 0.511, 0.5065, 0.9997], ["Ga", 0.667, 0.8241, 0.9997], ["Ga", 0.5121, 0.9995, 0.9989], ["Ga", 0.6769, 0.336, 0.0022], ["Ga", 0.8482, 0.6619, 0.9962], ["Ga", 0.852, 0.1694, 0.0006], ["N", 0.1721, 0.6661, 0.0131], ["N", 0.3454, 0.997, 0.0153], ["N", 0.1638, 0.1548, 0.0133], ["N", 0.3394, 0.4992, 0.013], ["N", 0.5063, 0.8336, 0.0149], ["N", 0.501, 0.3334, 0.0136], ["N", 0.6805, 0.6653, 0.0129], ["N", 0.8335, 0.9931, 0.0123], ["N", 0.6787, 0.1661, 0.0126], ["N", 0.8452, 0.5004, 0.015], ["N", 0.0056, 0.8321, 0.0136], ["N", 0.015, 0.3367, 0.0154], ["Ga", 0.1655, 0.6666, 0.0559], ["Ga", 0.3347, 0.9988, 0.0562], ["Ga", 0.1646, 0.164, 0.0552], ["Ga", 0.3337, 0.4981, 0.0558], ["Ga", 0.5022, 0.8353, 0.0565], ["Ga", 0.5002, 0.3339, 0.0556], ["Ga", 0.6699, 0.6667, 0.0548], ["Ga", 0.834, 0.9988, 0.0547], ["Ga", 0.6683, 0.1663, 0.0551], ["Ga", 0.8354, 0.5018, 0.0558], ["Ga", 0.9997, 0.8333, 0.0546], ["Ga", 0.0018, 0.3343, 0.0561], ["N", 0.0, 0.5, 0.0692], ["N", 0.1667, 0.8333, 0.0692], ["N", 0.0, 0.0, 0.0692], ["N", 0.1667, 0.3333, 0.0692], ["N", 0.3333, 0.6667, 0.0692], ["N", 0.3333, 0.1667, 0.0692], ["N", 0.5, 0.5, 0.0692], ["N", 0.6667, 0.8333, 0.0692], ["N", 0.5, 0.0, 0.0692], ["N", 0.6667, 0.3333, 0.0692], ["N", 0.8333, 0.6667, 0.0692], ["N", 0.8333, 0.1667, 0.0692], ["Ga", 0.0, 0.5, 0.111], ["Ga", 0.1667, 0.8333, 0.111], ["Ga", 0.0, 0.0, 0.111], ["Ga", 0.1667, 0.3333, 0.111], ["Ga", 0.3333, 0.6667, 0.111], ["Ga", 0.3333, 0.1667, 0.111], ["Ga", 0.5, 0.5, 0.111], ["Ga", 0.6667, 0.8333, 0.111], ["Ga", 0.5, 0.0, 0.111], ["Ga", 0.6667, 0.3333, 0.111], ["Ga", 0.8333, 0.6667, 0.111], ["Ga", 0.8333, 0.1667, 0.111], ["N", 0.1667, 0.6667, 0.1247], ["N", 0.3333, 1.0, 0.1247], ["N", 0.1667, 0.1667, 0.1247], ["N", 0.3333, 0.5, 0.1247], ["N", 0.5, 0.8333, 0.1247], ["N", 0.5, 0.3333, 0.1247], ["N", 0.6667, 0.6667, 0.1247], ["N", 0.8333, 1.0, 0.1247], ["N", 0.6667, 0.1667, 0.1247], ["N", 0.8333, 0.5, 0.1247], ["N", 0.0, 0.8333, 0.1247], ["N", 1.0, 0.3333, 0.1247], ["Ga", 0.1667, 0.6667, 0.1666], ["Ga", 0.3333, 1.0, 0.1666], ["Ga", 0.1667, 0.1667, 0.1666], ["Ga", 0.3333, 0.5, 0.1666], ["Ga", 0.5, 0.8333, 0.1666], ["Ga", 0.5, 0.3333, 0.1666], ["Ga", 0.6667, 0.6667, 0.1666], ["Ga", 0.8333, 1.0, 0.1666], ["Ga", 0.6667, 0.1667, 0.1666], ["Ga", 0.8333, 0.5, 0.1666], ["Ga", 0.0, 0.8333, 0.1666], ["Ga", 1.0, 0.3333, 0.1666], ["N", 0.0, 0.5, 0.1802], ["N", 0.1667, 0.8333, 0.1802], ["N", 0.0, 0.0, 0.1802], ["N", 0.1667, 0.3333, 0.1802], ["N", 0.3333, 0.6667, 0.1802], ["N", 0.3333, 0.1667, 0.1802], ["N", 0.5, 0.5, 0.1802], ["N", 0.6667, 0.8333, 0.1802], ["N", 0.5, 0.0, 0.1802], ["N", 0.6667, 0.3333, 0.1802], ["N", 0.8333, 0.6667, 0.1802], ["N", 0.8333, 0.1667, 0.1802], ["Ga", 0.0, 0.5, 0.2221], ["Ga", 0.1667, 0.8333, 0.2221], ["Ga", 0.0, 0.0, 0.2221], ["Ga", 0.1667, 0.3333, 0.2221], ["Ga", 0.3333, 0.6667, 0.2221], ["Ga", 0.3333, 0.1667, 0.2221], ["Ga", 0.5, 0.5, 0.2221], ["Ga", 0.6667, 0.8333, 0.2221], ["Ga", 0.5, 0.0, 0.2221], ["Ga", 0.6667, 0.3333, 0.2221], ["Ga", 0.8333, 0.6667, 0.2221], ["Ga", 0.8333, 0.1667, 0.2221], ["N", 0.1667, 0.6667, 0.2358], ["N", 0.3333, 1.0, 0.2358], ["N", 0.1667, 0.1667, 0.2358], ["N", 0.3333, 0.5, 0.2358], ["N", 0.5, 0.8333, 0.2358], ["N", 0.5, 0.3333, 0.2358], ["N", 0.6667, 0.6667, 0.2358], ["N", 0.8333, 1.0, 0.2358], ["N", 0.6667, 0.1667, 0.2358], ["N", 0.8333, 0.5, 0.2358], ["N", 0.0, 0.8333, 0.2358], ["N", 1.0, 0.3333, 0.2358], ["H", 0.3333, 1.0, 0.2576], ["H", 0.1667, 0.1667, 0.2576], ["H", 0.3333, 0.5, 0.2576], ["H", 0.5, 0.8333, 0.2576], ["H", 0.6667, 0.6667, 0.2576], ["H", 0.6667, 0.1667, 0.2576], ["H", 0.8333, 0.5, 0.2576], ["H", 0.0, 0.8333, 0.2576], ["H", 1.0, 0.3333, 0.2576], ["O", 0.392, 0.5344, 0.6817], ["N", 0.359, 0.0288, 0.9128], ["Si", 0.7677, 0.3419, 0.8103], ["O", 0.6744, 0.787, 0.8633], ["Zr", 0.5356, 0.8414, 0.8685], ["Si", 0.7798, 0.8236, 0.6924], ["N", 0.506, 0.8648, 0.6853], ["O", 0.8578, 0.568, 0.7206], ["N", 0.1605, 0.1714, 0.7242], ["O", 0.6198, 0.3002, 0.6629], ["O", 0.3009, 0.2135, 0.8378], ["O", 0.8853, 0.5392, 0.8959], ["O", 0.2302, 0.3992, 0.8189], ["Si", 0.2761, 0.1623, 0.7051], ["O", 0.522, 0.2343, 0.7629], ["N", 0.6419, 0.5276, 0.7581], ["Si", 0.4644, 0.741, 0.8056], ["N", 0.1491, 0.3613, 0.7657], ["N", 0.3353, 0.8064, 0.7348], ["Si", 0.2909, 0.437, 0.7867], ["O", 0.5928, 0.458, 0.8693], ["Si", 0.982, 0.3159, 0.9431], ["N", 0.1713, 0.6801, 0.7858], ["Si", 0.5054, 0.8923, 0.7511], ["O", 0.9047, 0.3775, 0.7904], ["Si", 0.0448, 0.1097, 0.8817], ["N", 0.3776, 0.1481, 0.6376], ["O", 0.9553, 0.4053, 0.7365], ["Zr", 0.5045, 0.33, 0.9473], ["O", 0.5174, 0.8, 0.9157], ["O", 0.7461, 0.9942, 0.9417], ["O", 0.5944, 0.041, 0.9013], ["O", 0.6595, 0.7219, 0.6697], ["O", 0.3452, 0.567, 0.9384], ["O", 0.1004, 0.0846, 0.7784], ["O", 0.2669, 0.3204, 0.9645], ["O", 0.0726, 0.8446, 0.9121], ["O", 0.8913, 0.8341, 0.7737], ["O", 0.5822, 0.7672, 0.9642], ["O", 0.774, 0.9628, 0.7001], ["O", 0.2328, 0.6343, 0.6848], ["N", 0.4905, 0.8966, 0.7878], ["O", 0.1067, 0.2523, 0.8637], ["Si", 0.0357, 0.8771, 0.8452], ["Si", 0.5173, 0.6555, 0.9384], ["N", 0.9066, 0.6631, 0.9576], ["O", 0.9255, 0.1666, 0.7561], ["Si", 0.2088, 0.7812, 0.7586], ["O", 0.5663, 0.6085, 0.9082], ["O", 0.8525, 0.2927, 0.9248], ["Si", 0.873, 0.9682, 0.9307], ["O", 0.5354, 0.5264, 0.959], ["Zr", 0.6914, 0.7368, 0.769], ["Si", 0.0288, 0.8252, 0.9466], ["Si", 0.5441, 0.1759, 0.7326], ["N", 0.0914, 0.8746, 0.8123], ["Si", 0.5889, 0.953, 0.9324], ["Zr", 0.8447, 0.4704, 0.9355], ["O", 0.3793, 0.2891, 0.6836], ["Si", 0.6527, 0.008, 0.6996], ["O", 0.6511, 0.9253, 0.6333], ["Si", 0.5205, 0.1405, 0.8968], ["O", 0.06, 0.6172, 0.8488], ["O", 0.6199, 0.7579, 0.8061], ["O", 0.3921, 0.3696, 0.7824], ["O", 0.8184, 0.8313, 0.9094], ["Si", 0.9799, 0.3325, 0.7645], ["Si", 0.308, 0.9861, 0.6539], ["Zr", 0.2063, 0.7595, 0.8244], ["Si", 0.4737, 0.2978, 0.6564], ["N", 0.6818, 0.3734, 0.9639], ["N", 0.3869, 0.7377, 0.8372], ["Si", 0.9071, 0.5677, 0.8622], ["N", 0.592, 0.0463, 0.7314], ["O", 0.6083, 0.5036, 0.698], ["Si", 0.2709, 0.399, 0.9353], ["Si", 0.7597, 0.2879, 0.6622], ["N", 0.4935, 0.9797, 0.9577], ["Si", 0.0543, 0.9517, 0.659], ["N", 0.5233, 0.4609, 0.642], ["O", 0.3926, 0.0277, 0.8173], ["O", 0.7139, 0.1365, 0.6767], ["N", 0.2107, 0.9446, 0.861], ["N", 0.3903, 0.6869, 0.6376], ["O", 0.6841, 0.3092, 0.72], ["Si", 0.8249, 0.8135, 0.8746], ["Si", 0.4796, 0.4746, 0.8882], ["O", 0.3864, 0.6059, 0.7839], ["Si", 0.3489, 0.9911, 0.949], ["O", 0.1764, 0.427, 0.641], ["O", 0.1429, 0.8818, 0.7555], ["Si", 0.2027, 0.9765, 0.8969], ["N", 0.8934, 0.7193, 0.8579], ["N", 0.6215, 0.3763, 0.8102], ["N", 0.5016, 0.1862, 0.8622], ["O", 0.8827, 0.4049, 0.6823], ["O", 0.0044, 0.0273, 0.6373], ["O", 0.5896, 0.8108, 0.7454], ["Si", 0.0896, 0.1867, 0.7538], ["Si", 0.85, 0.4195, 0.7155], ["Si", 0.0568, 0.9208, 0.7805], ["O", 0.7617, 0.7371, 0.7221], ["O", 0.5946, 0.2895, 0.913], ["O", 0.4244, 0.9442, 0.6362], ["O", 0.1442, 0.8858, 0.6386], ["N", 0.1906, 0.8685, 0.9609], ["O", 0.9435, 0.097, 0.9075], ["Si", 0.5424, 0.3777, 0.7783], ["O", 0.9256, 0.8469, 0.6785], ["Si", 0.6174, 0.3565, 0.8477], ["O", 0.374, 0.3637, 0.9137], ["Si", 0.5009, 0.8503, 0.649], ["O", 0.3665, 0.4612, 0.865], ["Si", 0.3448, 0.0939, 0.844], ["Si", 0.5424, 0.5553, 0.6727], ["Si", 0.3357, 0.7919, 0.6979], ["O", 0.601, 0.0016, 0.8426], ["O", 0.2881, 0.8917, 0.682], ["O", 0.6771, 0.1742, 0.8032], ["N", 0.8176, 0.3173, 0.6271], ["Si", 0.2866, 0.558, 0.6612], ["O", 0.3958, 0.1224, 0.7165], ["O", 0.3718, 0.1392, 0.9644], ["Si", 0.7121, 0.568, 0.725], ["N", 0.9614, 0.9678, 0.8601], ["O", 0.1783, 0.11, 0.897], ["O", 0.9635, 0.2034, 0.9673], ["Si", 0.2514, 0.3281, 0.8463], ["O", 0.0117, 0.4636, 0.9605], ["O", 0.1187, 0.3525, 0.9236], ["N", 0.9738, 0.9464, 0.9557], ["N", 0.7936, 0.4046, 0.8457], ["Si", 0.5444, 0.029, 0.8128], ["O", 0.1931, 0.0407, 0.6783]]}, "structure_after_r2scan": {"lattice_angstrom": [[9.567, 5.524, 0.0], [-9.567, 5.524, 0.0], [0.0, 0.0, 46.782]], "sites_fractional": [["Ga", 0.9784, 0.4767, 0.603], ["Ga", 0.1544, 0.8317, 0.5986], ["Ga", 0.9987, 0.0131, 0.5984], ["Ga", 0.1694, 0.3488, 0.6035], ["Ga", 0.3323, 0.6653, 0.5997], ["Ga", 0.3353, 0.1664, 0.5994], ["Ga", 0.4994, 0.4968, 0.603], ["Ga", 0.66, 0.8473, 0.5994], ["Ga", 0.4841, 0.9933, 0.597], ["Ga", 0.6732, 0.3274, 0.6006], ["Ga", 0.8256, 0.6691, 0.5927], ["Ga", 0.8234, 0.1752, 0.6011], ["N", 0.1526, 0.6586, 0.5899], ["N", 0.3187, 0.9936, 0.5841], ["N", 0.1714, 0.1785, 0.5877], ["N", 0.3366, 0.5003, 0.5864], ["N", 0.49, 0.8319, 0.5834], ["N", 0.5066, 0.3346, 0.5867], ["N", 0.66, 0.6739, 0.588], ["N", 0.8308, 0.0097, 0.5863], ["N", 0.6517, 0.1559, 0.5845], ["N", 0.8302, 0.5043, 0.5858], ["N", 0.9922, 0.8382, 0.5856], ["N", 0.0009, 0.3309, 0.5858], ["Ga", 0.1645, 0.6646, 0.5458], ["Ga", 0.3323, 0.9999, 0.5434], ["Ga", 0.1687, 0.1706, 0.5453], ["Ga", 0.3333, 0.4989, 0.5451], ["Ga", 0.4984, 0.8332, 0.5432], ["Ga", 0.5015, 0.3337, 0.5451], ["Ga", 0.6624, 0.6671, 0.5444], ["Ga", 0.8328, 0.0022, 0.5446], ["Ga", 0.665, 0.165, 0.5437], ["Ga", 0.8334, 0.4987, 0.5437], ["Ga", 0.0007, 0.8355, 0.5433], ["Ga", 0.0013, 0.3327, 0.5447], ["N", 0.0, 0.5, 0.5306], ["N", 0.1667, 0.8333, 0.5306], ["N", 0.0, 0.0, 0.5306], ["N", 0.1667, 0.3333, 0.5306], ["N", 0.3333, 0.6667, 0.5306], ["N", 0.3333, 0.1667, 0.5306], ["N", 0.5, 0.5, 0.5306], ["N", 0.6667, 0.8333, 0.5306], ["N", 0.5, 0.0, 0.5306], ["N", 0.6667, 0.3333, 0.5306], ["N", 0.8333, 0.6667, 0.5306], ["N", 0.8333, 0.1667, 0.5306], ["Ga", 0.0, 0.5, 0.4887], ["Ga", 0.1667, 0.8333, 0.4887], ["Ga", 0.0, 0.0, 0.4887], ["Ga", 0.1667, 0.3333, 0.4887], ["Ga", 0.3333, 0.6667, 0.4887], ["Ga", 0.3333, 0.1667, 0.4887], ["Ga", 0.5, 0.5, 0.4887], ["Ga", 0.6667, 0.8333, 0.4887], ["Ga", 0.5, 0.0, 0.4887], ["Ga", 0.6667, 0.3333, 0.4887], ["Ga", 0.8333, 0.6667, 0.4887], ["Ga", 0.8333, 0.1667, 0.4887], ["N", 0.1667, 0.6667, 0.475], ["N", 0.3333, 1.0, 0.475], ["N", 0.1667, 0.1667, 0.475], ["N", 0.3333, 0.5, 0.475], ["N", 0.5, 0.8333, 0.475], ["N", 0.5, 0.3333, 0.475], ["N", 0.6667, 0.6667, 0.475], ["N", 0.8333, 1.0, 0.475], ["N", 0.6667, 0.1667, 0.475], ["N", 0.8333, 0.5, 0.475], ["N", 0.0, 0.8333, 0.475], ["N", 1.0, 0.3333, 0.475], ["Ga", 0.1667, 0.6667, 0.4332], ["Ga", 0.3333, 1.0, 0.4332], ["Ga", 0.1667, 0.1667, 0.4332], ["Ga", 0.3333, 0.5, 0.4332], ["Ga", 0.5, 0.8333, 0.4332], ["Ga", 0.5, 0.3333, 0.4332], ["Ga", 0.6667, 0.6667, 0.4332], ["Ga", 0.8333, 1.0, 0.4332], ["Ga", 0.6667, 0.1667, 0.4332], ["Ga", 0.8333, 0.5, 0.4332], ["Ga", 0.0, 0.8333, 0.4332], ["Ga", 1.0, 0.3333, 0.4332], ["N", 0.0, 0.5, 0.4195], ["N", 0.1667, 0.8333, 0.4195], ["N", 0.0, 0.0, 0.4195], ["N", 0.1667, 0.3333, 0.4195], ["N", 0.3333, 0.6667, 0.4195], ["N", 0.3333, 0.1667, 0.4195], ["N", 0.5, 0.5, 0.4195], ["N", 0.6667, 0.8333, 0.4195], ["N", 0.5, 0.0, 0.4195], ["N", 0.6667, 0.3333, 0.4195], ["N", 0.8333, 0.6667, 0.4195], ["N", 0.8333, 0.1667, 0.4195], ["Ga", 0.0, 0.5, 0.3777], ["Ga", 0.1667, 0.8333, 0.3777], ["Ga", 0.0, 0.0, 0.3777], ["Ga", 0.1667, 0.3333, 0.3777], ["Ga", 0.3333, 0.6667, 0.3777], ["Ga", 0.3333, 0.1667, 0.3777], ["Ga", 0.5, 0.5, 0.3777], ["Ga", 0.6667, 0.8333, 0.3777], ["Ga", 0.5, 0.0, 0.3777], ["Ga", 0.6667, 0.3333, 0.3777], ["Ga", 0.8333, 0.6667, 0.3777], ["Ga", 0.8333, 0.1667, 0.3777], ["N", 0.1667, 0.6667, 0.364], ["N", 0.3333, 1.0, 0.364], ["N", 0.1667, 0.1667, 0.364], ["N", 0.3333, 0.5, 0.364], ["N", 0.5, 0.8333, 0.364], ["N", 0.5, 0.3333, 0.364], ["N", 0.6667, 0.6667, 0.364], ["N", 0.8333, 1.0, 0.364], ["N", 0.6667, 0.1667, 0.364], ["N", 0.8333, 0.5, 0.364], ["N", 0.0, 0.8333, 0.364], ["N", 1.0, 0.3333, 0.364], ["H", 0.3333, 1.0, 0.3422], ["H", 0.1667, 0.1667, 0.3422], ["H", 0.3333, 0.5, 0.3422], ["H", 0.5, 0.8333, 0.3422], ["H", 0.6667, 0.6667, 0.3422], ["H", 0.6667, 0.1667, 0.3422], ["H", 0.8333, 0.5, 0.3422], ["H", 0.0, 0.8333, 0.3422], ["H", 1.0, 0.3333, 0.3422], ["Ga", 0.0039, 0.4957, 0.0], ["Ga", 0.1705, 0.8367, 0.0003], ["Ga", 0.9937, 0.991, 0.9958], ["Ga", 0.1715, 0.3247, 0.9993], ["Ga", 0.3385, 0.668, 0.0053], ["Ga", 0.3321, 0.159, 0.0038], ["Ga", 0.5088, 0.5069, 0.9994], ["Ga", 0.6646, 0.8244, 0.9995], ["Ga", 0.5072, 0.9994, 0.9984], ["Ga", 0.673, 0.3369, 0.0012], ["Ga", 0.8457, 0.6629, 0.9963], ["Ga", 0.8478, 0.1695, 0.0001], ["N", 0.1698, 0.6665, 0.0127], ["N", 0.3422, 0.9973, 0.0152], ["N", 0.1615, 0.1555, 0.0133], ["N", 0.3382, 0.5004, 0.0133], ["N", 0.5041, 0.8345, 0.0146], ["N", 0.4985, 0.334, 0.0139], ["N", 0.6778, 0.6656, 0.013], ["N", 0.8308, 0.9942, 0.0123], ["N", 0.6753, 0.1666, 0.0122], ["N", 0.8423, 0.5002, 0.0147], ["N", 0.0027, 0.8334, 0.0137], ["N", 0.0126, 0.3364, 0.0151], ["Ga", 0.1654, 0.6667, 0.0555], ["Ga", 0.3345, 0.9988, 0.056], ["Ga", 0.1641, 0.1639, 0.0551], ["Ga", 0.3338, 0.4986, 0.0556], ["Ga", 0.5019, 0.8353, 0.0561], ["Ga", 0.5001, 0.3342, 0.0555], ["Ga", 0.6695, 0.6667, 0.0547], ["Ga", 0.8336, 0.9989, 0.0545], ["Ga", 0.6679, 0.1665, 0.0547], ["Ga", 0.8349, 0.5016, 0.0554], ["Ga", 0.9992, 0.8335, 0.0546], ["Ga", 0.0017, 0.3343, 0.0558], ["N", 0.0, 0.5, 0.0692], ["N", 0.1667, 0.8333, 0.0692], ["N", 0.0, 0.0, 0.0692], ["N", 0.1667, 0.3333, 0.0692], ["N", 0.3333, 0.6667, 0.0692], ["N", 0.3333, 0.1667, 0.0692], ["N", 0.5, 0.5, 0.0692], ["N", 0.6667, 0.8333, 0.0692], ["N", 0.5, 0.0, 0.0692], ["N", 0.6667, 0.3333, 0.0692], ["N", 0.8333, 0.6667, 0.0692], ["N", 0.8333, 0.1667, 0.0692], ["Ga", 0.0, 0.5, 0.111], ["Ga", 0.1667, 0.8333, 0.111], ["Ga", 0.0, 0.0, 0.111], ["Ga", 0.1667, 0.3333, 0.111], ["Ga", 0.3333, 0.6667, 0.111], ["Ga", 0.3333, 0.1667, 0.111], ["Ga", 0.5, 0.5, 0.111], ["Ga", 0.6667, 0.8333, 0.111], ["Ga", 0.5, 0.0, 0.111], ["Ga", 0.6667, 0.3333, 0.111], ["Ga", 0.8333, 0.6667, 0.111], ["Ga", 0.8333, 0.1667, 0.111], ["N", 0.1667, 0.6667, 0.1247], ["N", 0.3333, 1.0, 0.1247], ["N", 0.1667, 0.1667, 0.1247], ["N", 0.3333, 0.5, 0.1247], ["N", 0.5, 0.8333, 0.1247], ["N", 0.5, 0.3333, 0.1247], ["N", 0.6667, 0.6667, 0.1247], ["N", 0.8333, 1.0, 0.1247], ["N", 0.6667, 0.1667, 0.1247], ["N", 0.8333, 0.5, 0.1247], ["N", 0.0, 0.8333, 0.1247], ["N", 1.0, 0.3333, 0.1247], ["Ga", 0.1667, 0.6667, 0.1666], ["Ga", 0.3333, 1.0, 0.1666], ["Ga", 0.1667, 0.1667, 0.1666], ["Ga", 0.3333, 0.5, 0.1666], ["Ga", 0.5, 0.8333, 0.1666], ["Ga", 0.5, 0.3333, 0.1666], ["Ga", 0.6667, 0.6667, 0.1666], ["Ga", 0.8333, 1.0, 0.1666], ["Ga", 0.6667, 0.1667, 0.1666], ["Ga", 0.8333, 0.5, 0.1666], ["Ga", 0.0, 0.8333, 0.1666], ["Ga", 1.0, 0.3333, 0.1666], ["N", 0.0, 0.5, 0.1802], ["N", 0.1667, 0.8333, 0.1802], ["N", 0.0, 0.0, 0.1802], ["N", 0.1667, 0.3333, 0.1802], ["N", 0.3333, 0.6667, 0.1802], ["N", 0.3333, 0.1667, 0.1802], ["N", 0.5, 0.5, 0.1802], ["N", 0.6667, 0.8333, 0.1802], ["N", 0.5, 0.0, 0.1802], ["N", 0.6667, 0.3333, 0.1802], ["N", 0.8333, 0.6667, 0.1802], ["N", 0.8333, 0.1667, 0.1802], ["Ga", 0.0, 0.5, 0.2221], ["Ga", 0.1667, 0.8333, 0.2221], ["Ga", 0.0, 0.0, 0.2221], ["Ga", 0.1667, 0.3333, 0.2221], ["Ga", 0.3333, 0.6667, 0.2221], ["Ga", 0.3333, 0.1667, 0.2221], ["Ga", 0.5, 0.5, 0.2221], ["Ga", 0.6667, 0.8333, 0.2221], ["Ga", 0.5, 0.0, 0.2221], ["Ga", 0.6667, 0.3333, 0.2221], ["Ga", 0.8333, 0.6667, 0.2221], ["Ga", 0.8333, 0.1667, 0.2221], ["N", 0.1667, 0.6667, 0.2358], ["N", 0.3333, 1.0, 0.2358], ["N", 0.1667, 0.1667, 0.2358], ["N", 0.3333, 0.5, 0.2358], ["N", 0.5, 0.8333, 0.2358], ["N", 0.5, 0.3333, 0.2358], ["N", 0.6667, 0.6667, 0.2358], ["N", 0.8333, 1.0, 0.2358], ["N", 0.6667, 0.1667, 0.2358], ["N", 0.8333, 0.5, 0.2358], ["N", 0.0, 0.8333, 0.2358], ["N", 1.0, 0.3333, 0.2358], ["H", 0.3333, 1.0, 0.2576], ["H", 0.1667, 0.1667, 0.2576], ["H", 0.3333, 0.5, 0.2576], ["H", 0.5, 0.8333, 0.2576], ["H", 0.6667, 0.6667, 0.2576], ["H", 0.6667, 0.1667, 0.2576], ["H", 0.8333, 0.5, 0.2576], ["H", 0.0, 0.8333, 0.2576], ["H", 1.0, 0.3333, 0.2576], ["O", 0.3872, 0.5364, 0.6818], ["N", 0.3468, 0.033, 0.9125], ["Si", 0.755, 0.3423, 0.8099], ["O", 0.6602, 0.7884, 0.8632], ["Zr", 0.5197, 0.841, 0.868], ["Si", 0.7721, 0.8262, 0.6922], ["N", 0.4972, 0.8654, 0.6855], ["O", 0.8509, 0.5722, 0.72], ["N", 0.1527, 0.1778, 0.7228], ["O", 0.6186, 0.3064, 0.661], ["O", 0.2872, 0.2166, 0.8374], ["O", 0.8679, 0.5429, 0.8955], ["O", 0.2206, 0.4042, 0.8183], ["Si", 0.2702, 0.1669, 0.7047], ["O", 0.5109, 0.2378, 0.7619], ["N", 0.6332, 0.5303, 0.7576], ["Si", 0.4503, 0.742, 0.8052], ["N", 0.1379, 0.3625, 0.7652], ["N", 0.3225, 0.8059, 0.7347], ["Si", 0.2797, 0.44, 0.786], ["O", 0.5777, 0.4591, 0.8682], ["Si", 0.9716, 0.3169, 0.9422], ["N", 0.1529, 0.6801, 0.7854], ["Si", 0.4931, 0.8925, 0.751], ["O", 0.891, 0.3755, 0.7898], ["Si", 0.0324, 0.1137, 0.8814], ["N", 0.3735, 0.1488, 0.6377], ["O", 0.9489, 0.411, 0.7363], ["Zr", 0.4947, 0.3297, 0.9462], ["O", 0.5065, 0.7995, 0.9159], ["O", 0.734, 0.997, 0.9411], ["O", 0.5788, 0.0407, 0.9008], ["O", 0.654, 0.7247, 0.6689], ["O", 0.3375, 0.57, 0.9399], ["O", 0.0918, 0.0891, 0.7771], ["O", 0.2545, 0.3199, 0.9641], ["O", 0.0622, 0.8476, 0.912], ["O", 0.8784, 0.8402, 0.7729], ["O", 0.5813, 0.7672, 0.964], ["O", 0.7659, 0.9652, 0.6995], ["O", 0.2252, 0.6339, 0.6843], ["N", 0.4784, 0.8984, 0.7875], ["O", 0.0937, 0.2563, 0.8634], ["Si", 0.0219, 0.8806, 0.8445], ["Si", 0.5099, 0.658, 0.9381], ["N", 0.8999, 0.6649, 0.9578], ["O", 0.9155, 0.169, 0.7544], ["Si", 0.1937, 0.7822, 0.7582], ["O", 0.5556, 0.6089, 0.908], ["O", 0.8449, 0.2982, 0.9234], ["Si", 0.862, 0.9715, 0.9305], ["O", 0.5256, 0.5236, 0.9589], ["Zr", 0.6782, 0.7386, 0.769], ["Si", 0.0184, 0.8274, 0.9464], ["Si", 0.5363, 0.1787, 0.7323], ["N", 0.0789, 0.88, 0.8116], ["Si", 0.5772, 0.9548, 0.9316], ["Zr", 0.8364, 0.4736, 0.9349], ["O", 0.3747, 0.2924, 0.683], ["Si", 0.6433, 0.009, 0.7], ["O", 0.6447, 0.9275, 0.6331], ["Si", 0.5075, 0.1425, 0.8958], ["O", 0.0471, 0.6216, 0.849], ["O", 0.6053, 0.7566, 0.806], ["O", 0.3821, 0.3743, 0.7815], ["O", 0.8072, 0.8355, 0.909], ["Si", 0.9692, 0.3335, 0.764], ["Si", 0.3003, 0.9869, 0.6543], ["Zr", 0.1905, 0.7599, 0.8237], ["Si", 0.4695, 0.3003, 0.6561], ["N", 0.672, 0.372, 0.9631], ["N", 0.3726, 0.7391, 0.8368], ["Si", 0.8922, 0.5705, 0.8618], ["N", 0.5813, 0.0474, 0.7314], ["O", 0.6042, 0.5058, 0.6971], ["Si", 0.2616, 0.4021, 0.9353], ["Si", 0.7558, 0.2891, 0.6623], ["N", 0.4823, 0.9794, 0.9574], ["Si", 0.0483, 0.9542, 0.6591], ["N", 0.5174, 0.463, 0.6416], ["O", 0.3781, 0.0291, 0.8166], ["O", 0.7026, 0.1367, 0.6767], ["N", 0.1973, 0.9474, 0.8605], ["N", 0.387, 0.6876, 0.6377], ["O", 0.6775, 0.3112, 0.7195], ["Si", 0.8118, 0.8167, 0.8741], ["Si", 0.467, 0.477, 0.8875], ["O", 0.3719, 0.6089, 0.7832], ["Si", 0.3391, 0.9936, 0.9485], ["O", 0.1722, 0.4289, 0.6404], ["O", 0.129, 0.8836, 0.7546], ["Si", 0.1898, 0.9799, 0.8964], ["N", 0.8798, 0.7227, 0.8574], ["N", 0.609, 0.3779, 0.8094], ["N", 0.4874, 0.1874, 0.8615], ["O", 0.8768, 0.4077, 0.6822], ["O", 0.9993, 0.0296, 0.6371], ["O", 0.5772, 0.8114, 0.7448], ["Si", 0.0802, 0.1904, 0.7525], ["Si", 0.8429, 0.4234, 0.7154], ["Si", 0.0443, 0.9247, 0.7797], ["O", 0.7518, 0.7393, 0.7216], ["O", 0.5835, 0.2918, 0.9119], ["O", 0.4171, 0.9437, 0.6363], ["O", 0.1374, 0.8876, 0.6385], ["N", 0.181, 0.873, 0.9609], ["O", 0.9336, 0.1017, 0.9077], ["Si", 0.5315, 0.3808, 0.7776], ["O", 0.9198, 0.851, 0.6788], ["Si", 0.6042, 0.3582, 0.8468], ["O", 0.3626, 0.3667, 0.9133], ["Si", 0.495, 0.8516, 0.6494], ["O", 0.352, 0.464, 0.865], ["Si", 0.3305, 0.0961, 0.8431], ["Si", 0.5373, 0.558, 0.6724], ["Si", 0.3261, 0.791, 0.6981], ["O", 0.5858, 0.0019, 0.8424], ["O", 0.2778, 0.8894, 0.6818], ["O", 0.6629, 0.1751, 0.8028], ["N", 0.8178, 0.3169, 0.6275], ["Si", 0.2813, 0.5587, 0.6612], ["O", 0.3893, 0.1251, 0.7154], ["O", 0.3668, 0.1425, 0.9647], ["Si", 0.7046, 0.5712, 0.7247], ["N", 0.9487, 0.9715, 0.8599], ["O", 0.1655, 0.1133, 0.8967], ["O", 0.9488, 0.2022, 0.9661], ["Si", 0.2382, 0.3316, 0.8458], ["O", 0.0007, 0.4627, 0.9604], ["O", 0.1108, 0.3585, 0.9232], ["N", 0.961, 0.9463, 0.9557], ["N", 0.7811, 0.4073, 0.8452], ["Si", 0.5305, 0.0304, 0.8125], ["O", 0.1884, 0.0435, 0.6778]]}, "definitions": "The barrier for holes is the channel's valence edge less the insulator's, and that for electrons is the insulator's conduction edge less the channel's. By our own rule, the glass's valence edge passes over one filled level for every 20 anions, which in oxides usually puts it 0.2 to 0.7 eV under the highest, and with nitrogen can put it further. Its conduction edge passes over up to as many empty levels that are spread over fewer than ten atoms.", "run_times": ["r²SCAN and HSE06 on the channel's crystal (4 atoms): 11 s on 16 vCPUs (Intel Xeon).", "melt, quench and vibrations of the glass with PET-MAD, 6 runs (115 atoms): 2,120 to 2,953 s each on 4 vCPUs (AMD EPYC).", "r²SCAN relaxation of the glass in the DFT code, 5 runs (115 atoms): 186 to 619 s each on 16 vCPUs (Intel Xeon).", "levels of the glass in the DFT code, once with HSE06 and twice with dielectric-dependent PBE0, 5 runs (115 atoms): 243 to 343 s each on 16 vCPUs (Intel Xeon).", "r²SCAN relaxation of the glass in the DFT code, with no result: 742 s on 16 vCPUs (Intel Xeon).", "melt and quench of the insulator on the channel with PET-MAD, 10 runs (302 atoms): 1,487 to 3,063 s each on 16 vCPUs (AMD EPYC).", "r²SCAN relaxation of the stack in the DFT code, 10 runs (392 atoms): 412 to 1,457 s each on 16 vCPUs (Intel Xeon)."]}